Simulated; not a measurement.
{"formula": "V5O9", "space_group": "P-1", "property": "each d shell's own U and V, and the gap and moments with them", "method": {"name": "linear response for U and V, starting from the crystal as relaxed in r²SCAN+U (U = 1 eV on V)", "program": "dft", "settings": {"element": "V"}, "run_in": "PBEsol+U+V", "as_run": ["The DFT code calculated U and V by linear response in PBEsol, in the ground state's magnetic order and with no atom moved, and repeated that until they were self-consistent."], "by_quantity": ["band gap, spin moment of V: PBEsol with its own U and V"], "in_general": "U, the repulsion within a d shell, and V, that with the ligands' p shells, come from their occupations' response to shifted levels, self-consistently in PBEsol, on the ground state's structure and magnetic order. A U belongs to its functional and orbitals, here the 2+ ions'. Gaps missed measured ones by 0.7 eV on average. A 3d oxide's valence top can be falsely O p, as in LiCoO₂. The DFT code calculates the states, their responses and each U and V. Our own scripts take means, gaps and orbitals' shares from its outputs, and the middle of any V that it gives only as a range.", "caveats": ["U and V are calculated, but the orbitals on which they act were chosen here partly for giving gaps nearer to some measured ones, perhaps including this crystal's."]}, "notes": ["The DFT code calculated U and V by linear response in PBEsol, in the ground state's magnetic order and with no atom moved, and repeated that until they were self-consistent."], "values": {"mean_U_by_linear_response_in_eV": 6.58, "mean_V_to_the_ligands_by_linear_response_in_eV": 1.3, "band_gap_by_PBEsol+U+V_in_eV": 1.72, "largest_moment_of_an_atom_by_PBEsol+U+V_in_μB": 1.51, "d_share_of_the_valence-band_top_by_PBEsol+U+V_in_%": 55}, "structure": {"cell": {"a": 5.5, "b": 6.962, "c": 8.405, "alpha": 70.55, "beta": 74.75, "gamma": 71.83}, "sites": [["V", "1a", 0, 0, 0], ["V", "1c", 0, 0.5, 0], ["V", "2i", 0.2659, 0.1832, 0.5754], ["V", "2i", 0.2781, 0.6776, 0.5833], ["V", "2i", 0.3599, 0.6634, 0.1962], ["V", "2i", 0.3594, 0.1449, 0.2125], ["O", "2i", 0.0281, 0.688, 0.756], ["O", "2i", 0.0636, 0.7022, 0.4194], ["O", "2i", 0.0907, 0.696, 0.0789], ["O", "2i", 0.2526, 0.9631, 0.136], ["O", "2i", 0.2873, 0.9961, 0.7942], ["O", "2i", 0.3113, 0.9643, 0.4647], ["O", "2i", 0.3718, 0.3498, 0.9772], ["O", "2i", 0.4087, 0.3488, 0.3269], ["O", "2i", 0.419, 0.3679, 0.633]], "relaxed_in": "r²SCAN+U (U = 1 eV on V)", "starting_structure": "a measured one from the Crystallography Open Database"}, "notes_on_the_results": {"notes": ["U: V1 6.58, V2 6.68, V3 6.52, V4 6.57, V5 6.69 and V6 6.51 eV. V: V–O 1.41 eV at 1.72 Å and 0.80 eV at 2.21 Å, with 0.92 to 1.58 eV at lengths between.", "Raising the d levels of one V atom drives electrons out of its shell at 0.303 per eV with the potential held, and at 0.108 once the other electrons have responded, on average over the V atoms. U is roughly the difference of those two rates' reciprocals.", "Occupations of the natural d orbitals, out of 1: V1, 3.13 electrons, majority 0.97 × 2, 0.26, 0.24, 0.11 and minority 0.21, 0.18, 0.06 × 3; V2, 3.11 electrons, majority 0.97 × 2, 0.28, 0.19, 0.13 and minority 0.21, 0.16, 0.09, 0.06, 0.04; V3, 3.01 electrons, majority 0.99, 0.35, 0.31, 0.25, 0.19 and minority 0.28, 0.25, 0.17, 0.14, 0.08. The other atoms' are left out.", "Band gap: U and V give 1.72 eV, the same U alone gives 1.28 eV, and plain PBEsol gives none.", "Moments within atomic spheres, with U and V, with the same U alone and with neither, in turn: V1 1.50, 1.51 and 1.15; V2 1.51, 1.52 and 1.31; V3 0.82, 0.85 and 0.85; V4 0.82, 0.85 and 0.92; V5 0.92, 0.95 and 1.02; V6 1.48, 1.49 and 1.27 μB.", "Within 0.3 eV of the k-mesh's band edges, the valence band is 55% V d and 43% O p, and the conduction band 82% V d and 15% O p. Here d is counted on the 2+ ions' orbitals.", "The valence band's top has the majority spin, by 1.04 eV, and the conduction band's bottom has the majority spin, by 0.88 eV."]}, "run_times": {"this_calculation": ["PBEsol+U+V self-consistent Hubbard parameters by DFPT with ground states and bands (28 atoms, 12 k-points, 4-point q-mesh, spin-polarised): 21 min on 60 vCPUs (AMD EPYC)."]}}